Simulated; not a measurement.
{"material": "Cmcm ZrGe₂(010) on Fd-3m TiW(110) [bcc (110)]", "family": "joints between two conductors", "design": {"substrate": "TiW", "film": "ZrGe2", "fit": 1}, "method": "One abrupt interface between two stoichiometric slabs in vacuum, at 0 K, with the film strained to the substrate. Indices are on the axes of each space group's standard setting. Each crystal was relaxed beforehand in r²SCAN+rVV10 in VASP. The learned potential PET-MAD ranked its faces and endings, and with D3 chose the arrangement, and but for magnetic metals and some other magnets set the film's thinning and inner displacements and each slab's far face, which DFT holds as they are. r²SCAN+rVV10 in our DFT code (PAW, 480 eV, dipole correction) relaxed up to 6 Å on each side of the interface, and the same atoms of each slab alone, for up to three pairs of endings. The values are those of the pair with the highest work of separation less the cost of its two cuts, which is the potential's less what the bare slabs gain in DFT.", "check_against_measurements": {"summary": "The works were compared with published values for 30 pairs. The 6 pairs of solid elements, whose values rest on estimated surface energies, were 0.27 J/m² off (root mean square), but the 24 of a metal on a carbide, nitride or boride, mostly measured as liquid drops and then raised by 28% (the median by which the solid metals' calculated surface energies exceed their liquids' measured surface tensions), were 1.3 J/m² too high on average, and their differences hardly beat predicting none (1.15 against 1.26 J/m²). The work functions of 41 faces, nearly all of elements, were 0.31 eV off, and 0.11 eV too low on average. Works between other compounds, and the distance, are unchecked. About a fifth of the library was added after this comparison: most of its magnets, ordered alloys and semimetals, every crystal of over 24 atoms, and those with Pr, Nd or a noble gas.", "properties": {"work of separation": {"bar": "missed, with an error in a change of 1.18 J/m², against a bar of 0.45 and 1.44 for predicting no change", "least_change_taken_as_resolved": "1.45 J/m²"}, "contact potential": {"bar": "missed, with an error in a change of 0.41 eV, against a bar of 0.30 and 0.82 for predicting no change", "least_change_taken_as_resolved": "0.45 eV"}}}, "warnings": ["TiW is a small ordered cell, which stands for a crystal whose mixed atoms are usually disordered.", "Nothing tests how far the two crystals would react in time, or whether this interface could be grown. Other faces, endings or oxygen contents can give very different values."], "substrate": {"formula": "TiW", "space_group": "Fd-3m", "lattice_lengths_A": [6.341, 6.341, 6.341], "face": "(110)", "cells_in_the_ending": 1, "outer_planes_before_relaxing": "Ti₂W₂, Ti₂W₂ at 2.2 Å", "on_the_relaxed_bare_face": "each element's outermost atom lies at a depth of 0.0 Å for Ti and 0.2 Å for W", "bare_work_function_eV": 4.63}, "film": {"formula": "ZrGe2", "space_group": "Cmcm", "lattice_lengths_A": [3.81, 15.131, 3.762], "face": "(010)", "cells_in_the_ending": 1, "outer_planes_before_relaxing": "Ge₂, Zr at 2.2 Å, Ge at 2.9 Å", "on_the_relaxed_bare_face": "each element's outermost atom lies at a depth of 0.0 Å for Ge and 2.4 Å for Zr", "note": "The lattice lengths are the unstrained crystal's, and the bare levels the strained film's.", "bare_work_function_eV": 5.28}, "fit": "6 cells of ZrGe₂(010) on 3 of TiW(110), with [100] along [1-1-2], in 85.3 Å² and 144 atoms; the film is strained by +1.9% and −2.7% in the plane and +0.4% along its normal", "values": {"work_of_separation_J_per_m2": 4.06, "shortest_distance_across_A": 2.52, "contact_potential_eV": 0.66}, "standard_errors": {}, "definitions": {"work_of_separation_J_per_m2": "The energy to part the interface into two relaxed slabs, with the film still strained.", "shortest_distance_across_A": "The shortest distance between an atom of the substrate and one of the film.", "contact_potential_eV": "The film's work function less the substrate's, on the bare faces that join."}, "search": ["the learned potential PET-MAD, with D3's dispersion, relaxed 30 placings of 3 pairs of endings, and has a work of separation of 4.24 J/m² for this one", "TiW ends, before relaxing and in one cell of its face, in Ti₂W₂, Ti₂W₂ at 2.2 Å", "ZrGe₂ ends, before relaxing and in one cell of its face, in Ge₂, Zr at 2.2 Å, Ge at 2.9 Å", "TiW's indices are on its ordered cell's axes, and its (110) is the (110) face of its parent bcc"], "other_endings": ["in the same DFT with ZrGe₂ ending in Ge, Zr at 0.7 Å, Ge₂ at 2.9 Å, which ranks 0.21 J/m² behind: contact potential −0.27 eV and work of separation 3.77 J/m², with a bare work function of 4.36 eV for ZrGe₂ and Ge–W nearest across (its joined cell's furthest atom, of Ge, moved 0.33 Å)", "in the same DFT with ZrGe₂ ending in Zr, Ge at 0.7 Å, Ge at 2.5 Å, which ranks 0.59 J/m² behind: contact potential −0.96 eV and work of separation 3.48 J/m², with a bare work function of 3.67 eV for ZrGe₂ and Ge–W nearest across (its joined cell's furthest atom, of Ge, moved 1.05 Å)"], "bonding": "shortest distance across 2.52 Å (Ge–Ti, the film's atom first); contacts within 1.17 times their covalent radii and 0.7 Å of both atoms' shortest: Ge–Ti 18.8 per nm² at 2.52–3.22 Å, Ge–W 19.9 per nm² at 2.53–3.10 Å", "structure": {"cell_A": [[4.484, 6.341, 0.0], [-8.968, 6.341, 0.0], [0.0, 0.0, 40.32]], "symbols": "Ti Ti W W Ti Ti W W Ti Ti W W Ti Ti W W Ti Ti W W Ti Ti W W Ti Ti W W Ti Ti W W Ti Ti W W Ti Ti W W Ti Ti W W Ti Ti W W Ti Ti W W Ti Ti W W Ti Ti W W Ti Ti W W Ti Ti W W Ti Ti W W Zr Ge Ge Zr Ge Ge Zr Ge Ge Zr Ge Ge Zr Ge Ge Zr Ge Ge Zr Ge Ge Zr Ge Ge Zr Ge Ge Zr Ge Ge Zr Ge Ge Zr Ge Ge Zr Ge Ge Zr Ge Ge Zr Ge Ge Zr Ge Ge Zr Ge Ge Zr Ge Ge Zr Ge Ge Zr Ge Ge Zr Ge Ge Zr Ge Ge Zr Ge Ge Zr Ge Ge", "substrate_atoms": 72, "positions_from_the_learned_potential_A": [[-4.48, 11.12, 7.08], [-2.24, 9.49, 7.08], [-2.24, 6.34, 7.26], [-4.48, 7.92, 7.26], [-2.24, 7.93, 9.36], [-4.48, 6.34, 9.36], [-4.49, 9.52, 9.32], [-2.24, 11.09, 9.32], [-4.48, 11.1, 11.58], [-2.24, 9.51, 11.58], [-2.24, 6.34, 11.58], [-4.48, 7.93, 11.58], [-2.25, 7.93, 13.82], [-4.48, 6.36, 13.81], [-4.48, 9.52, 13.83], [-6.72, 4.76, 13.81], [-4.46, 11.11, 16.07], [-2.23, 9.51, 16.05], [-2.25, 6.34, 16.06], [-4.47, 7.96, 16.05], [-2.25, 8.0, 18.42], [-4.46, 6.34, 18.17], [-4.39, 9.55, 18.28], [-6.65, 4.83, 18.26], [0.0, 4.78, 7.08], [-6.72, 9.49, 7.08], [-6.72, 6.34, 7.26], [-0.0, 1.57, 7.26], [-6.73, 7.93, 9.36], [-4.48, 12.68, 9.36], [-0.0, 3.18, 9.32], [2.24, 4.75, 9.32], [0.0, 4.76, 11.58], [2.24, 3.17, 11.58], [-6.73, 6.34, 11.58], [0.0, 1.59, 11.58], [-6.72, 7.95, 13.83], [-8.96, 6.34, 13.83], [-0.0, 3.17, 13.82], [2.25, 4.76, 13.84], [-0.01, 4.76, 16.06], [-6.71, 9.54, 16.11], [-6.71, 6.4, 16.04], [0.0, 1.58, 16.05], [-6.7, 8.01, 18.39], [-8.92, 6.35, 18.23], [-0.04, 3.15, 18.15], [2.22, 4.78, 18.48], [-4.48, 4.78, 7.08], [-2.24, 3.15, 7.08], [2.24, 6.34, 7.26], [-0.0, 7.92, 7.26], [-2.24, 1.59, 9.36], [-0.0, 6.34, 9.36], [-4.49, 3.18, 9.32], [-2.24, 4.75, 9.32], [-4.48, 4.76, 11.58], [-2.24, 3.17, 11.58], [2.24, 6.34, 11.58], [-0.0, 7.93, 11.58], [2.24, 7.91, 13.81], [-0.0, 6.33, 13.83], [0.0, 9.5, 13.8], [-2.25, 4.76, 13.81], [-4.49, 4.77, 15.98], [-2.25, 3.12, 16.02], [2.24, 6.32, 16.11], [-0.0, 7.88, 16.03], [2.23, 7.85, 18.39], [-0.11, 6.33, 18.34], [-0.0, 9.51, 18.1], [-2.28, 4.65, 18.25], [2.26, 4.75, 33.14], [-4.09, 11.62, 33.24], [3.38, 6.33, 31.13], [-7.46, 6.86, 30.31], [-4.09, 11.62, 28.17], [2.26, 4.75, 28.14], [3.38, 6.34, 25.97], [-5.21, 10.04, 25.24], [2.26, 4.75, 23.48], [-4.1, 11.62, 22.75], [-7.43, 6.59, 20.45], [3.38, 6.42, 20.54], [0.02, 1.58, 33.14], [-6.33, 8.45, 33.24], [1.14, 3.16, 31.13], [-5.21, 10.03, 30.31], [-6.33, 8.45, 28.17], [0.02, 1.58, 28.14], [1.14, 3.17, 25.97], [-7.45, 6.87, 25.24], [0.02, 1.58, 23.46], [-6.35, 8.42, 22.64], [-5.36, 10.15, 20.63], [1.1, 3.14, 20.5], [-0.73, 6.86, 33.14], [1.89, 7.39, 33.24], [0.39, 8.45, 31.13], [-1.48, 2.64, 30.31], [1.89, 7.39, 28.17], [-0.73, 6.86, 28.14], [0.4, 8.45, 25.97], [0.77, 5.81, 25.24], [-0.72, 6.87, 23.5], [1.9, 7.44, 22.68], [-1.47, 2.91, 20.44], [0.26, 8.36, 20.4], [-2.97, 3.69, 33.14], [-0.35, 4.22, 33.24], [-1.85, 5.28, 31.13], [0.76, 5.81, 30.31], [-0.35, 4.22, 28.17], [-2.97, 3.69, 28.14], [-1.85, 5.28, 25.97], [-1.47, 2.64, 25.24], [-2.96, 3.71, 23.46], [-0.34, 4.22, 22.76], [0.87, 5.78, 20.66], [-1.72, 5.48, 20.57], [-3.72, 8.98, 33.14], [-1.1, 9.5, 33.24], [-2.6, 10.56, 31.13], [-4.47, 4.75, 30.31], [-1.1, 9.5, 28.17], [-3.71, 8.98, 28.14], [-2.59, 10.56, 25.97], [-2.22, 7.92, 25.24], [-3.73, 8.97, 23.5], [-1.07, 9.54, 22.76], [-4.53, 4.73, 20.27], [-2.79, 10.33, 20.56], [-5.96, 5.81, 33.14], [-3.34, 6.33, 33.24], [-4.84, 7.39, 31.13], [-2.22, 7.92, 30.31], [-3.34, 6.33, 28.17], [-5.96, 5.81, 28.14], [-4.84, 7.39, 25.97], [-4.46, 4.75, 25.24], [-5.97, 5.81, 23.45], [-3.37, 6.32, 22.78], [-2.21, 7.9, 20.95], [-4.71, 7.6, 20.38]], "relaxed_positions_A": [[-4.48, 11.12, 7.08], [-2.24, 9.49, 7.08], [-2.24, 6.34, 7.26], [-4.48, 7.92, 7.26], [-2.24, 7.93, 9.36], [-4.48, 6.34, 9.36], [-4.49, 9.52, 9.32], [-2.24, 11.09, 9.32], [-4.48, 11.1, 11.58], [-2.24, 9.51, 11.58], [-2.24, 6.34, 11.58], [-4.48, 7.93, 11.58], [-2.25, 7.93, 13.82], [-4.47, 6.36, 13.82], [-4.49, 9.54, 13.82], [-6.72, 4.77, 13.8], [-4.47, 11.12, 16.08], [-2.22, 9.53, 16.04], [-2.25, 6.34, 16.06], [-4.46, 7.97, 16.05], [-2.29, 8.03, 18.38], [-4.46, 6.32, 18.18], [-4.4, 9.58, 18.22], [-6.65, 4.82, 18.23], [0.0, 4.78, 7.08], [-6.72, 9.49, 7.08], [-6.72, 6.34, 7.26], [-0.0, 1.57, 7.26], [-6.73, 7.93, 9.36], [-4.48, 12.68, 9.36], [-0.0, 3.18, 9.32], [2.24, 4.75, 9.32], [0.0, 4.76, 11.58], [2.24, 3.17, 11.58], [-6.73, 6.34, 11.58], [0.0, 1.59, 11.58], [-6.73, 7.96, 13.83], [-8.96, 6.34, 13.86], [0.0, 3.18, 13.82], [2.24, 4.75, 13.84], [-0.0, 4.75, 16.09], [-6.71, 9.54, 16.14], [-6.7, 6.4, 16.04], [-0.01, 1.59, 16.07], [-6.68, 8.01, 18.42], [-8.92, 6.36, 18.27], [-0.03, 3.15, 18.17], [2.19, 4.8, 18.44], [-4.48, 4.78, 7.08], [-2.24, 3.15, 7.08], [2.24, 6.34, 7.26], [-0.0, 7.92, 7.26], [-2.24, 1.59, 9.36], [-0.0, 6.34, 9.36], [-4.49, 3.18, 9.32], [-2.24, 4.75, 9.32], [-4.48, 4.76, 11.58], [-2.24, 3.17, 11.58], [2.24, 6.34, 11.58], [0.0, 7.93, 11.58], [2.25, 7.9, 13.81], [0.0, 6.33, 13.85], [-0.0, 9.51, 13.79], [-2.24, 4.74, 13.8], [-4.49, 4.77, 15.98], [-2.27, 3.11, 16.03], [2.23, 6.33, 16.12], [-0.01, 7.88, 16.03], [2.22, 7.84, 18.4], [-0.15, 6.35, 18.37], [0.0, 9.52, 18.11], [-2.29, 4.65, 18.22], [2.26, 4.73, 33.17], [-4.1, 11.6, 33.28], [3.38, 6.32, 31.16], [-7.46, 6.84, 30.34], [-4.09, 11.6, 28.2], [2.26, 4.73, 28.17], [3.38, 6.32, 26.0], [-5.21, 10.02, 25.27], [2.26, 4.73, 23.51], [-4.11, 11.59, 22.78], [-7.43, 6.59, 20.47], [3.36, 6.39, 20.57], [0.01, 1.56, 33.17], [-6.34, 8.43, 33.28], [1.14, 3.15, 31.16], [-5.22, 10.01, 30.34], [-6.34, 8.43, 28.2], [0.02, 1.56, 28.17], [1.14, 3.15, 26.0], [-7.46, 6.85, 25.27], [0.02, 1.56, 23.49], [-6.35, 8.4, 22.66], [-5.36, 10.13, 20.59], [1.12, 3.15, 20.52], [-0.73, 6.84, 33.17], [1.88, 7.37, 33.28], [0.39, 8.43, 31.16], [-1.48, 2.62, 30.34], [1.88, 7.37, 28.2], [-0.73, 6.85, 28.17], [0.39, 8.43, 26.0], [0.76, 5.79, 25.27], [-0.72, 6.85, 23.52], [1.9, 7.42, 22.71], [-1.47, 2.89, 20.46], [0.31, 8.4, 20.43], [-2.98, 3.67, 33.17], [-0.36, 4.2, 33.28], [-1.85, 5.26, 31.16], [0.76, 5.79, 30.34], [-0.36, 4.2, 28.2], [-2.97, 3.68, 28.17], [-1.85, 5.26, 26.0], [-1.48, 2.62, 25.27], [-2.96, 3.69, 23.49], [-0.34, 4.2, 22.8], [0.86, 5.75, 20.66], [-1.75, 5.44, 20.57], [-3.72, 8.96, 33.17], [-1.11, 9.48, 33.28], [-2.6, 10.54, 31.16], [-4.47, 4.73, 30.34], [-1.1, 9.49, 28.2], [-3.72, 8.96, 28.17], [-2.6, 10.55, 26.0], [-2.23, 7.9, 25.27], [-3.74, 8.95, 23.52], [-1.09, 9.5, 22.79], [-4.55, 4.73, 20.33], [-2.78, 10.32, 20.54], [-5.96, 5.79, 33.17], [-3.35, 6.31, 33.28], [-4.84, 7.37, 31.16], [-2.23, 7.9, 30.34], [-3.35, 6.32, 28.2], [-5.96, 5.79, 28.17], [-4.84, 7.38, 26.0], [-4.47, 4.73, 25.27], [-5.98, 5.78, 23.48], [-3.37, 6.31, 22.79], [-2.2, 7.87, 20.89], [-4.73, 7.54, 20.41]], "largest_force_eV_per_A": 0.037}, "run_times": ["structure search with the learned potential PET-MAD and D3 (144 atoms): 204 s on 16 vCPUs (AMD EPYC).", "r²SCAN+rVV10 relaxation of a slab in our DFT code, 7 runs (72 to 144 atoms): 97 to 691 s each on 16 vCPUs (Intel Xeon).", "r²SCAN+rVV10 single point of a slab in our DFT code, 3 runs (144 atoms): 154 to 224 s each on 60 vCPUs (AMD EPYC).", "r²SCAN+rVV10 single point of a slab in our DFT code, 4 runs (72 atoms): 74 to 323 s each on 16 vCPUs (Intel Xeon)."]}